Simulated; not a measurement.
{"formula": "Zn2FeTa2O8", "space_group": "C2/c", "property": "infrared spectrum", "method": {"name": "r²SCAN+U (U = 2.5 eV on Fe), from the harmonic vibrations at Γ and the Born charges, with those charges from Berry phases, and with the electronic permittivity in HSE06", "program": "dft", "known_error": "In our tests of r²SCAN on 200 measured infrared and Raman lines of 41 crystals, half of the frequencies were within 1.6% and nine in ten within 7%, soft ones worst, but no intensity was compared with a measurement; none of those tests was on a magnet."}, "notes": ["In our tests HSE06's electronic permittivity was 5% below the measured one in MnO, and 7 to 25% below PBEsol+U's in four oxides.", "By symmetry, the optical modes are 19Ag + 20Bg, seen in Raman spectra alone; and 18Au + 18Bu, seen in infrared spectra alone.", "Only a few kinds of bond are examined in naming a mode's motion, so it may also stretch others.", "The lines are at their harmonic, transverse frequencies. Stability away from Γ wasn't calculated. Intensities are areas, averaged over directions and for a mole of the formula as it's written. A relative one has the largest as 100, and is null where symmetry forbids the line. Brackets give the direction of the field that is absorbed. Only the main shares of the kinetic energy are given.", "The values leave out spin–orbit coupling.", "The remaining notes are on the crystal's structure and ground state.", "In our tests on oxides, the gap in r²SCAN with a U missed measured ones by 0.5 eV on average, and was about as often too wide as too narrow.", "r²SCAN+U can choose the wrong magnetic order, or give one to a crystal that really has none."], "caution": "Some of these results are doubtful; see the notes after them.", "structure": {"cell": {"a": 19.196, "b": 5.923, "c": 5.203, "beta": 89.15}, "sites": [["Zn", "8f", 0.2204, 0.1527, 0.263], ["Fe", "4e", 0, 0.1481, 0.25], ["Ta", "8f", 0.1162, 0.3406, 0.7666], ["O", "8f", 0.0596, 0.1276, 0.9194], ["O", "8f", 0.0715, 0.3886, 0.4345], ["O", "8f", 0.1808, 0.3979, 0.0629], ["O", "8f", 0.1932, 0.1456, 0.6347]], "relaxed_in": "r²SCAN+U (U = 2.5 eV on Fe)", "starting_structure": "a calculated one from the Materials Project"}, "values": {"infrared_active_lines": 36, "strongest_line_cm-1": 637, "its_intensity_km_per_mol": 1264, "total_intensity_km_per_mol": 11878, "highest_polar_longitudinal_frequency_cm-1": 847, "lines": [{"frequency_cm-1": 61, "symmetry": "Ag", "relative_intensity": null, "raman_active": true, "kinetic_energy": "Ta 68%, O 16%, Zn 15%"}, {"frequency_cm-1": 65, "symmetry": "Bg", "relative_intensity": null, "raman_active": true, "kinetic_energy": "Ta 56%, Zn 28%, O 16%"}, {"frequency_cm-1": 78, "symmetry": "Au (∥ b)", "relative_intensity": 2, "raman_active": false, "kinetic_energy": "Zn 49%, Ta 45%"}, {"frequency_cm-1": 97, "symmetry": "Bg", "relative_intensity": null, "raman_active": true, "kinetic_energy": "Ta 57%, Zn 35%"}, {"frequency_cm-1": 102, "symmetry": "Ag", "relative_intensity": null, "raman_active": true, "kinetic_energy": "Zn 80%"}, {"frequency_cm-1": 109, "symmetry": "Bu (⊥ b)", "relative_intensity": 3, "raman_active": false, "kinetic_energy": "Zn 66%, Ta 16%"}, {"frequency_cm-1": 114, "symmetry": "Bu (⊥ b)", "relative_intensity": 4, "raman_active": false, "kinetic_energy": "Ta 37%, O 25%, Fe 20%"}, {"frequency_cm-1": 114, "symmetry": "Au (∥ b)", "relative_intensity": 0, "raman_active": false, "kinetic_energy": "Zn 52%, Fe 18%, O 17%"}, {"frequency_cm-1": 118, "symmetry": "Bg", "relative_intensity": null, "raman_active": true, "kinetic_energy": "Ta 45%, Zn 42%"}, {"frequency_cm-1": 126, "symmetry": "Ag", "relative_intensity": null, "raman_active": true, "kinetic_energy": "Ta 52%, Zn 21%, Fe 18%"}, {"frequency_cm-1": 140, "symmetry": "Ag", "relative_intensity": null, "raman_active": true, "kinetic_energy": "Ta 74%, O 22%"}, {"frequency_cm-1": 155, "symmetry": "Bg", "relative_intensity": null, "raman_active": true, "kinetic_energy": "Fe 74%"}, {"frequency_cm-1": 159, "symmetry": "Au (∥ b)", "relative_intensity": 0, "raman_active": false, "kinetic_energy": "Zn 71%, Ta 20%"}, {"frequency_cm-1": 160, "symmetry": "Bu (⊥ b)", "relative_intensity": 0, "raman_active": false, "kinetic_energy": "Fe 39%, Ta 38%, O 18%"}, {"frequency_cm-1": 161, "symmetry": "Bg", "relative_intensity": null, "raman_active": true, "kinetic_energy": "O 43%, Zn 28%, Ta 19%"}, {"frequency_cm-1": 162, "symmetry": "Ag", "relative_intensity": null, "raman_active": true, "kinetic_energy": "Zn 79%"}, {"frequency_cm-1": 169, "symmetry": "Au (∥ b)", "relative_intensity": 2, "raman_active": false, "kinetic_energy": "Zn 41%, O 31%, Ta 27%"}, {"frequency_cm-1": 171, "symmetry": "Bu (⊥ b)", "relative_intensity": 44, "raman_active": false, "kinetic_energy": "Zn 30%, O 28%, Ta 25%"}, {"frequency_cm-1": 187, "symmetry": "Bu (⊥ b)", "relative_intensity": 2, "raman_active": false, "kinetic_energy": "O 45%, Fe 42%"}, {"frequency_cm-1": 190, "symmetry": "Bg", "relative_intensity": null, "raman_active": true, "kinetic_energy": "Ta 38%, O 34%, Fe 18%"}, {"frequency_cm-1": 190, "symmetry": "Ag", "relative_intensity": null, "raman_active": true, "kinetic_energy": "Zn 46%, Fe 34%"}, {"frequency_cm-1": 192, "symmetry": "Au (∥ b)", "relative_intensity": 10, "raman_active": false, "kinetic_energy": "Fe 63%, Ta 21%"}, {"frequency_cm-1": 210, "symmetry": "Ag", "relative_intensity": null, "raman_active": true, "kinetic_energy": "Fe 37%, Ta 31%, Zn 24%"}, {"frequency_cm-1": 215, "symmetry": "Bg", "relative_intensity": null, "raman_active": true, "kinetic_energy": "Fe 49%, Zn 29%, O 16%"}, {"frequency_cm-1": 216, "symmetry": "Au (∥ b)", "relative_intensity": 3, "raman_active": false, "kinetic_energy": "Ta 76%"}, {"frequency_cm-1": 226, "symmetry": "Bu (⊥ b)", "relative_intensity": 50, "raman_active": false, "kinetic_energy": "Zn 61%, O 31%"}, {"frequency_cm-1": 228, "symmetry": "Au (∥ b)", "relative_intensity": 8, "raman_active": false, "kinetic_energy": "O 57%, Zn 25%, Ta 16%"}, {"frequency_cm-1": 246, "symmetry": "Bu (⊥ b)", "relative_intensity": 41, "raman_active": false, "kinetic_energy": "O 62%, Fe 28%"}, {"frequency_cm-1": 248, "symmetry": "Ag", "relative_intensity": null, "raman_active": true, "kinetic_energy": "O 82%"}, {"frequency_cm-1": 260, "symmetry": "Bg", "relative_intensity": null, "raman_active": true, "kinetic_energy": "Zn 68%, O 17%"}, {"frequency_cm-1": 269, "symmetry": "Bu (⊥ b)", "relative_intensity": 49, "raman_active": false, "kinetic_energy": "O 42%, Ta 32%, Zn 24%"}, {"frequency_cm-1": 271, "symmetry": "Bg", "relative_intensity": null, "raman_active": true, "kinetic_energy": "O 77%, Zn 17%"}, {"frequency_cm-1": 274, "symmetry": "Ag", "relative_intensity": null, "raman_active": true, "kinetic_energy": "O 88%"}, {"frequency_cm-1": 276, "symmetry": "Au (∥ b)", "relative_intensity": 0, "raman_active": false, "kinetic_energy": "O 92%"}, {"frequency_cm-1": 280, "symmetry": "Bg", "relative_intensity": null, "raman_active": true, "kinetic_energy": "O 84%"}, {"frequency_cm-1": 283, "symmetry": "Bu (⊥ b)", "relative_intensity": 14, "raman_active": false, "kinetic_energy": "O 87%"}, {"frequency_cm-1": 299, "symmetry": "Au (∥ b)", "relative_intensity": 9, "raman_active": false, "kinetic_energy": "O 96%"}, {"frequency_cm-1": 304, "symmetry": "Bg", "relative_intensity": null, "raman_active": true, "kinetic_energy": "O 40%, Ta 25%, Fe 21%"}, {"frequency_cm-1": 308, "symmetry": "Ag", "relative_intensity": null, "raman_active": true, "kinetic_energy": "O 95%"}, {"frequency_cm-1": 318, "symmetry": "Bu (⊥ b)", "relative_intensity": 84, "raman_active": false, "kinetic_energy": "O 74%, Fe 17%"}, {"frequency_cm-1": 323, "symmetry": "Ag", "relative_intensity": null, "raman_active": true, "kinetic_energy": "O 93%"}, {"frequency_cm-1": 333, "symmetry": "Au (∥ b)", "relative_intensity": 34, "raman_active": false, "kinetic_energy": "O 93%"}, {"frequency_cm-1": 351, "symmetry": "Bg", "relative_intensity": null, "raman_active": true, "kinetic_energy": "O 77%"}, {"frequency_cm-1": 384, "symmetry": "Bu (⊥ b)", "relative_intensity": 34, "raman_active": false, "kinetic_energy": "O 81%", "motion": "stretches Zn–O"}, {"frequency_cm-1": 387, "symmetry": "Au (∥ b)", "relative_intensity": 63, "raman_active": false, "kinetic_energy": "O 92%"}, {"frequency_cm-1": 388, "symmetry": "Ag", "relative_intensity": null, "raman_active": true, "kinetic_energy": "O 95%", "motion": "stretches Zn–O"}, {"frequency_cm-1": 397, "symmetry": "Bg", "relative_intensity": null, "raman_active": true, "kinetic_energy": "O 95%"}, {"frequency_cm-1": 409, "symmetry": "Ag", "relative_intensity": null, "raman_active": true, "kinetic_energy": "O 97%"}, {"frequency_cm-1": 419, "symmetry": "Bu (⊥ b)", "relative_intensity": 42, "raman_active": false, "kinetic_energy": "O 84%"}, {"frequency_cm-1": 434, "symmetry": "Au (∥ b)", "relative_intensity": 28, "raman_active": false, "kinetic_energy": "O 97%"}, {"frequency_cm-1": 450, "symmetry": "Bg", "relative_intensity": null, "raman_active": true, "kinetic_energy": "O 95%"}, {"frequency_cm-1": 471, "symmetry": "Au (∥ b)", "relative_intensity": 37, "raman_active": false, "kinetic_energy": "O 91%", "motion": "stretches Zn–O"}, {"frequency_cm-1": 490, "symmetry": "Bu (⊥ b)", "relative_intensity": 54, "raman_active": false, "kinetic_energy": "O 91%", "motion": "stretches Zn–O"}, {"frequency_cm-1": 498, "symmetry": "Bg", "relative_intensity": null, "raman_active": true, "kinetic_energy": "O 97%", "motion": "stretches Ta–O"}, {"frequency_cm-1": 505, "symmetry": "Ag", "relative_intensity": null, "raman_active": true, "kinetic_energy": "O 94%", "motion": "stretches Ta–O and Zn–O"}, {"frequency_cm-1": 506, "symmetry": "Bu (⊥ b)", "relative_intensity": 73, "raman_active": false, "kinetic_energy": "O 93%", "motion": "stretches Ta–O"}, {"frequency_cm-1": 519, "symmetry": "Ag", "relative_intensity": null, "raman_active": true, "kinetic_energy": "O 94%", "motion": "stretches Ta–O and Zn–O"}, {"frequency_cm-1": 525, "symmetry": "Au (∥ b)", "relative_intensity": 30, "raman_active": false, "kinetic_energy": "O 98%", "motion": "stretches Ta–O"}, {"frequency_cm-1": 527, "symmetry": "Bu (⊥ b)", "relative_intensity": 20, "raman_active": false, "kinetic_energy": "O 98%", "motion": "stretches Ta–O"}, {"frequency_cm-1": 534, "symmetry": "Ag", "relative_intensity": null, "raman_active": true, "kinetic_energy": "O 98%"}, {"frequency_cm-1": 536, "symmetry": "Bg", "relative_intensity": null, "raman_active": true, "kinetic_energy": "O 97%", "motion": "stretches Zn–O"}, {"frequency_cm-1": 556, "symmetry": "Bg", "relative_intensity": null, "raman_active": true, "kinetic_energy": "O 98%", "motion": "stretches Ta–O"}, {"frequency_cm-1": 575, "symmetry": "Au (∥ b)", "relative_intensity": 12, "raman_active": false, "kinetic_energy": "O 98%", "motion": "stretches Ta–O"}, {"frequency_cm-1": 609, "symmetry": "Ag", "relative_intensity": null, "raman_active": true, "kinetic_energy": "O 95%", "motion": "stretches Ta–O"}, {"frequency_cm-1": 623, "symmetry": "Bu (⊥ b)", "relative_intensity": 0, "raman_active": false, "kinetic_energy": "O 98%", "motion": "stretches Ta–O"}, {"frequency_cm-1": 630, "symmetry": "Bg", "relative_intensity": null, "raman_active": true, "kinetic_energy": "O 98%", "motion": "stretches Ta–O and Zn–O"}, {"frequency_cm-1": 631, "symmetry": "Au (∥ b)", "relative_intensity": 3, "raman_active": false, "kinetic_energy": "O 96%", "motion": "stretches Ta–O and Zn–O"}, {"frequency_cm-1": 637, "symmetry": "Bu (⊥ b)", "relative_intensity": 100, "raman_active": false, "kinetic_energy": "O 96%", "motion": "stretches Ta–O"}, {"frequency_cm-1": 655, "symmetry": "Au (∥ b)", "relative_intensity": 37, "raman_active": false, "kinetic_energy": "O 94%", "motion": "stretches Ta–O"}, {"frequency_cm-1": 673, "symmetry": "Bg", "relative_intensity": null, "raman_active": true, "kinetic_energy": "O 95%", "motion": "stretches Ta–O"}, {"frequency_cm-1": 723, "symmetry": "Ag", "relative_intensity": null, "raman_active": true, "kinetic_energy": "O 95%", "motion": "stretches Ta–O"}, {"frequency_cm-1": 784, "symmetry": "Au (∥ b)", "relative_intensity": 18, "raman_active": false, "kinetic_energy": "O 99%", "motion": "stretches Ta–O"}, {"frequency_cm-1": 794, "symmetry": "Bu (⊥ b)", "relative_intensity": 30, "raman_active": false, "kinetic_energy": "O 96%", "motion": "stretches Ta–O"}, {"frequency_cm-1": 805, "symmetry": "Bg", "relative_intensity": null, "raman_active": true, "kinetic_energy": "O 98%", "motion": "stretches Ta–O"}, {"frequency_cm-1": 844, "symmetry": "Ag", "relative_intensity": null, "raman_active": true, "kinetic_energy": "O 94%", "motion": "stretches Ta–O"}]}, "ground_state": {"method": "r²SCAN+U", "program": "dft", "energy_above_hull_meV_per_atom": 13, "magnetic_order": "antiferromagnetic"}, "notes_on_the_results": {"notes": ["The second strongest line, at 318 cm⁻¹, is 84% as strong as the strongest, so a small error could make them change places.", "The Born charges, as means over directions and each element's atoms, are 2.35 for Zn, 2.72 for Fe, 5.81 for Ta and −2.38 for O. A line's dipole needn't follow from the mean Born charges, since their principal values run from −4.11 to −1.07 for O."]}, "run_times": {"this_property": ["r²SCAN+U finite-difference Γ-point phonons with their ground state (26 atoms, 48 k-points, spin-polarised): 26 min on 16 vCPUs (AMD EPYC).", "r²SCAN+U single point with Berry-phase polarisation, 40 runs (26 atoms, 150 k-points, spin-polarised): 60 s to 5.1 min each on 16 vCPUs, summing to 81 min.", "HSE06 single point (26 atoms, 18 k-points, spin-polarised): 6.2 min on 16 vCPUs (AMD EPYC).", "HSE06 DFPT permittivity and Born charges with their ground state (26 atoms, 18 k-points, further k-points of its own for the field's response, spin-polarised): 13 min on 32 vCPUs (Intel Xeon).", "Together these used 37 vCPU-hours."]}}